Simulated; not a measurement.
{"formula": "Cs3CrF6", "space_group": "C2/m", "property": "relaxed structure and formation energy", "method": {"name": "r²SCAN+U (U = 1 eV on Cr)", "program": "dft", "known_error": "On oxides and halides with a U in our tests, it missed measured formation enthalpies by 0.03 eV per atom and volumes by 1% on average. Its competing phases and elements may have used any of our builds. Put on one zero, their energies agreed within 0.13 meV per atom in nine of ten, but about one magnetic run in fifty ended in another state."}, "notes": ["A learned potential took the relaxation's first steps, and DFT finished it. No distortion of lower symmetry was looked for, except any that an order of spins or orbitals brings, so the crystal may be unstable against one.", "The hull is built from a list of measured and predicted phases of these elements, in the same method. Most of those were relaxed by a learned potential and then loosely by DFT, which in a few left the potential's cell as it was.", "The energies of the metals with a U, and of O₂, F₂ and Cl₂, each have a shift that is fitted to measured formation enthalpies.", "In our tests on fluorides of Cr and Co, the method favoured the metal's higher valence by about 0.2 eV per metal atom, which bears on the energy above the hull.", "A label such as Cs1 counts that element's sites, in the structure's order.", "The formation energy is relative to bcc Cs, Cr's fitted energy and F₂'s fitted energy.", "In our tests on five chlorides and bromides, the gap in r²SCAN with a U was up to 1.5 eV too narrow. We have tested no fluoride, whose gap may be several eV too narrow.", "r²SCAN+U can choose the wrong magnetic order, or give one to a crystal that really has none."], "caution": "Some of these results are doubtful; see the notes after them.", "structure": {"cell": {"a": 11.384, "b": 6.527, "c": 6.792, "beta": 124.42}, "sites": [["Cs", "2a", 0, 0, 0], ["Cs", "4i", 0.2438, 0, 0.7393], ["Cr", "2d", 0, 0.5, 0.5], ["F", "4i", 0.302, 0, 0.2398], ["F", "8j", 0.0368, 0.2919, 0.3411]], "relaxed_in": "r²SCAN+U (U = 1 eV on Cr)", "before_relaxation": {"source": "a calculated one from the Open Quantum Materials Database", "space_group": "P-1", "cell": {"a": 6.355, "b": 6.375, "c": 6.484, "alpha": 62.51, "beta": 61.92, "gamma": 62.06}, "sites": [["Cs", "1a", 0, 0, 0], ["Cs", "2i", 0.2485, 0.2543, 0.2544], ["Cr", "1h", 0.5, 0.5, 0.5], ["F", "2i", 0.2424, 0.7013, 0.3465], ["F", "2i", 0.2899, 0.6358, 0.7692], ["F", "2i", 0.3563, 0.2344, 0.6727]]}}, "values": {"formation_energy_eV_per_atom": -3.102, "energy_above_hull_meV_per_atom": 0, "band_gap_eV": 4.24, "gap_is_direct": false, "least_direct_gap_eV": 4.26, "density_g_per_cm3": 4.5, "volume_Å3_per_atom": 20.82, "magnetic_order": "ferromagnetic", "kind_of_order_is_decided_in_this_method": false, "net_moment_μB_per_formula_unit": 3.0, "dimensions_of_bonding": 3, "is_polar": false, "nearest_neighbours_Å": {"Cr–F": 1.92, "Cs–F": 2.84}, "neighbours": {"Cs1": "6 F (4 at 2.84 and 2 at 2.85 Å) [CsF₆ octahedron, angles 84 to 96°]", "Cs2": "12 F at 3.05 to 3.81 Å", "Cr": "6 F at 1.92 Å [CrF₆ octahedron]", "F1": "1 Cr at 1.92 Å and 4 Cs (1 at 2.85, 1 at 3.07 and 2 at 3.32 Å)", "F2": "1 Cr at 1.92 Å and 5 Cs at 2.84 to 3.78 Å"}, "shortest_distances_of_other_pairs_Å": {"Cs–Cr": 3.99}, "lowest_mixture_of_other_formulas": [{"formula": "Cs2CrF5", "space_group": "P4/mmm", "share_of_atoms": 0.8, "formation_energy_eV_per_atom": -3.122, "structure_is_by_analogy": true}, {"formula": "CsF", "space_group": "Fm-3m", "share_of_atoms": 0.2, "formation_energy_eV_per_atom": -2.867, "structure_is_from": "the Materials Project"}], "energy_above_that_mixture_meV_per_atom": -31}, "notes_on_the_results": {"notes": ["Another state ties with parallel spins, which are shown by convention.", "The lowest orders that were compared lie within 1 meV per magnetic atom of each other, so in this method the crystal would order only below about 10 K, if at all, unless other pairs of spins couple more strongly.", "The crystal's relaxation began in space group P-1 with 10 atoms in the primitive cell, and ended within 0.03 Å of the higher symmetry of space group C2/m.", "Another structure of this formula, one built by analogy with a form of Na₃CrF₆, in space group P2_1/c, lies 1 meV per atom above the crystal, which counts as a tie, and has nearly the same volume.", "The magnetic order is undecided, since the lowest states are too close to rank with confidence.", "The gap depends on the order: in r²SCAN+U and on the same k-points, another state, with opposed spins and no net moment, has a gap that is 0.10 eV wider.", "Occupations of the d shells' natural orbitals, out of 1 for each spin, with U = 1 eV on Cr: Cr, majority 0.97 × 3, 0.24 × 2 and minority 0.20 × 2, 0.09 × 3.", "The band gap is indirect, from the zone-boundary point k = (1, 0, −0.5) to Γ. Both edges of the gap belong to the majority spin. The least direct gap within one spin lies at Γ. Here k is in the reciprocal axes of the conventional cell."]}, "run_times": {"relaxation_and_ground_state": ["The learned potential PET-OMat, first guess at the structure, which DFT may not use (10 atoms): 9 s on 4 vCPUs (Intel Xeon).", "r²SCAN+U single point, 6 runs (10 atoms, 48 k-points): from 10 s to 35 s (both of those: spin-polarised, light settings) on 4 vCPUs (Intel Xeon), summing to 2.1 min.", "r²SCAN+U single point, 6 runs (20 atoms, spin-polarised): from 5 s (24 k-points, light settings) to 19 s (108 k-points) on 16 vCPUs (AMD EPYC), summing to 50 s.", "r²SCAN+U relaxation, 3 runs (spin-polarised): from 15 s (10 atoms, 6×6×6 k-mesh, 2 steps) to 25 s (10 atoms, 48 k-points, 11 steps) on 16 vCPUs (AMD EPYC), summing to 56 s.", "r²SCAN+U single point with band energies, 2 runs (10 atoms, 6×6×6 k-mesh, spin-polarised): 17 s (bands at 87 k-points) and 20 s (bands at 196 k-points) on 16 vCPUs (AMD EPYC).", "Together these used 47 vCPU-minutes."]}}